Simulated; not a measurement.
{"material": "amorphous Al₅₃La₂₄Zr₁₇Si₆ oxide", "family": "amorphous high-κ oxides", "design": {"base": "Al", "second": "La", "second_percent": 24, "third": "Si", "third_percent": 6, "fourth": "Zr", "fourth_percent": 17, "nitrogen": 0}, "nominal_atomic_percent": {"Al": 20.27, "La": 9.18, "O": 61.76, "Si": 2.29, "Zr": 6.5}, "method": "One cell of this glass, which learned potentials quenched from the melt and DFT then relaxed. One cell's values scatter about the glass's. Springs kept the hot anions from pairing. So fast a quench leaves more disorder than a real glass has, and the composition may really crystallise or unmix. VASP then calculated the cells in r²SCAN+rVV10 at one k-point, without spin. A cell counts as relaxed if no force is over 0.15 eV/Å. A learned potential proposes how the ions follow a strain or a field, and directions in which it slides are pinned. That can leave one cell's modulus a fifth too high. The moduli are Voigt's averages, an upper bound. Neighbours are counted within 1.32 times the cation's usual distance to its three nearest anions, and their means are over the cations. The mean bond length averages each kind of bond's median. The formation energy is from the elements' crystals and molecules, whose runs had their own cutoff and k-meshes, with no correction. The electrons' responses are plain r²SCAN's. The spectrum is of independent electrons on a finer mesh, with the empty bands raised by HSE06's shift. Tauc's line is fitted where α is 30,000 to 200,000 per cm, and no gap is given where it ends well below the cells' lowest transitions. The index is at 633 nm, from ε∞ in a finite field, with that spectrum's dispersion.", "check_against_measurements": {"summary": "Against measurements on dense films and bulk glasses of oxides and oxynitrides, this method's mean error, and its root-mean-square error in a change, were: density 1% low and 5% (45 cases); Young's modulus 18% low and 21% (29 cases); index 1% high and 3% (34 cases); dielectric constant κ 3% low and 37% (76 cases); Tauc gap 13% low and 23% (31 cases, and 1 with no value). Over amorphous materials of all sorts, they were 1% high and 2% for 50 bond lengths, and 1% high and 13% for 53 coordination numbers. No formation energy or thermal conductivity was compared.", "properties": {"density": {"bar": "met", "least_change_taken_as_resolved": "12%"}, "Young's modulus": {"bar": "missed, with an error in a change of 21% (23% among films), against a bar of 11% and 64% for predicting no change", "least_change_taken_as_resolved": "26%"}, "refractive index": {"bar": "missed, with an error in a change of 4.1% among films, against a bar of 3.5% and 19% for predicting no change", "least_change_taken_as_resolved": "7%"}, "dielectric constant κ": {"bar": "missed, with an error in a change of 37% (45% among films), against a bar of 15% and 90% for predicting no change", "least_change_taken_as_resolved": "57%"}, "Tauc gap": {"bar": "missed, with an error in a change of 23%, against a bar of 9% and 39% for predicting no change", "least_change_taken_as_resolved": "26%"}, "mean bond length": {"bar": "missed, with an error in a change of 2.7% among films, against a bar of 2% and 22% for predicting no change", "least_change_taken_as_resolved": "4%"}, "mean coordination number": {"bar": "missed, with an error in a change of 13% (15% among films), against a bar of 10% and 69% for predicting no change", "least_change_taken_as_resolved": "17%"}}}, "atoms_in_the_cell": {"Al": 21, "La": 9, "O": 63, "Si": 2, "Zr": 7}, "density_g_per_cm3": 4.584, "youngs_modulus_gpa": 122.627, "mean_coordination": 5.436, "mean_bond_length_angstrom": 2.09, "formation_energy_ev_per_atom": -3.443, "static_dielectric_constant": 15.677, "refractive_index": 1.885, "tauc_gap_ev": 5.574, "bulk_modulus_gpa": 105.37, "shear_modulus_gpa": 46.946, "electronic_dielectric_constant": 3.47, "hse06_gap_between_levels_at_gamma_ev": 5.271, "failures": [], "structure_from_the_learned_potential": {"cubic_cell_side_angstrom": 10.831, "positions_angstrom": {"Al": [[1.207, 9.679, 9.359], [3.17, 4.141, 9.388], [8.554, 4.659, 2.608], [0.593, 2.089, 5.299], [3.165, 8.809, 1.244], [4.529, 6.314, 10.162], [3.497, 3.252, 1.604], [9.359, 6.651, 0.05], [5.04, 7.292, 7.561], [8.993, 4.603, 8.116], [2.059, 9.012, 3.969], [9.263, 0.313, 9.216], [5.13, 2.616, 4.433], [4.174, 10.666, 3.339], [10.587, 5.312, 5.561], [0.757, 3.924, 3.184], [6.207, 0.123, 8.519], [2.001, 6.438, 8.052], [0.536, 8.195, 6.673], [9.933, 9.91, 4.955], [7.185, 4.723, 10.516]], "La": [[3.287, 0.005, 6.562], [5.355, 5.629, 2.38], [8.01, 7.967, 7.809], [6.438, 8.669, 0.46], [8.444, 1.606, 6.396], [3.643, 0.8, 10.313], [1.66, 6.229, 0.947], [10.445, 3.09, 0.285], [3.205, 5.081, 5.592]], "O": [[6.307, 1.503, 7.449], [8.791, 1.385, 10.502], [1.161, 5.067, 4.395], [9.991, 3.695, 2.594], [3.991, 2.599, 8.688], [5.134, 3.678, 5.863], [6.774, 1.855, 4.447], [7.559, 0.913, 2.184], [4.118, 7.39, 0.82], [2.66, 6.272, 9.683], [3.785, 9.248, 4.447], [4.273, 10.086, 1.647], [10.151, 1.192, 7.995], [0.844, 6.458, 6.536], [7.739, 3.812, 7.06], [10.295, 8.934, 3.508], [3.753, 4.579, 0.359], [6.737, 3.262, 9.672], [5.356, 7.686, 9.228], [4.741, 6.539, 4.478], [8.247, 10.508, 4.623], [10.592, 5.358, 0.057], [10.629, 7.783, 0.822], [1.4, 9.191, 5.555], [2.15, 10.669, 3.313], [7.902, 10.379, 8.307], [1.804, 2.899, 9.967], [1.175, 8.231, 8.319], [10.41, 10.049, 9.99], [3.414, 6.931, 7.057], [2.617, 1.666, 1.575], [5.005, 2.31, 1.016], [6.169, 0.25, 10.307], [9.776, 8.862, 6.407], [5.933, 10.255, 3.666], [7.607, 7.489, 5.057], [8.38, 7.969, 10.113], [6.522, 7.721, 2.762], [1.954, 2.043, 6.372], [0.159, 0.677, 1.763], [4.131, 1.181, 4.491], [4.227, 3.673, 3.253], [10.481, 0.682, 5.243], [7.122, 4.665, 3.703], [2.119, 4.543, 7.869], [4.7, 5.054, 8.805], [8.394, 9.179, 1.767], [5.722, 8.679, 6.625], [2.161, 9.496, 10.818], [9.225, 5.812, 6.82], [8.594, 6.249, 1.717], [6.343, 6.166, 7.016], [7.792, 3.829, 1.123], [1.832, 0.325, 8.582], [10.423, 3.455, 5.811], [1.216, 2.267, 3.672], [6.124, 5.971, 0.209], [2.159, 8.083, 2.519], [9.35, 5.782, 4.248], [8.395, 5.5, 9.512], [10.276, 3.633, 8.699], [4.533, 10.482, 8.368], [1.79, 4.078, 1.831]], "Si": [[1.493, 1.085, 2.548], [7.18, 0.464, 3.669]], "Zr": [[1.029, 2.464, 8.156], [7.5, 5.414, 5.575], [5.662, 3.434, 7.901], [8.589, 7.637, 3.231], [10.193, 9.628, 1.222], [5.654, 8.303, 4.637], [6.911, 1.873, 0.539]]}}, "structure_relaxed_by_dft": {"cubic_cell_side_angstrom": 10.843, "positions_angstrom": {"Al": [[1.221, 9.686, 9.364], [3.174, 4.155, 9.408], [8.566, 4.67, 2.624], [0.591, 2.084, 5.303], [3.169, 8.823, 1.245], [4.539, 6.317, 10.171], [3.497, 3.257, 1.61], [9.373, 6.672, 0.067], [5.042, 7.326, 7.561], [9.006, 4.606, 8.123], [2.07, 9.023, 3.974], [9.283, 0.306, 9.222], [5.143, 2.634, 4.437], [4.186, 10.68, 3.347], [10.59, 5.307, 5.567], [0.757, 3.926, 3.185], [6.216, 0.121, 8.524], [2.002, 6.438, 8.058], [0.54, 8.197, 6.68], [9.927, 9.919, 4.971], [7.203, 4.731, 10.527]], "La": [[3.309, 0.019, 6.569], [5.357, 5.633, 2.371], [8.022, 7.966, 7.817], [6.427, 8.667, 0.466], [8.455, 1.613, 6.406], [3.655, 0.794, 10.325], [1.664, 6.24, 0.937], [10.454, 3.099, 0.277], [3.204, 5.077, 5.614]], "O": [[6.305, 1.504, 7.457], [8.812, 1.355, 10.533], [1.157, 5.058, 4.41], [10.005, 3.704, 2.582], [3.991, 2.598, 8.704], [5.143, 3.689, 5.873], [6.778, 1.866, 4.462], [7.573, 0.925, 2.197], [4.115, 7.4, 0.811], [2.674, 6.251, 9.684], [3.794, 9.265, 4.45], [4.28, 10.098, 1.649], [10.165, 1.206, 8.015], [0.836, 6.454, 6.551], [7.744, 3.82, 7.076], [10.274, 8.94, 3.525], [3.767, 4.594, 0.375], [6.762, 3.263, 9.684], [5.356, 7.7, 9.235], [4.722, 6.548, 4.475], [8.251, 10.541, 4.646], [10.607, 5.381, 0.05], [10.635, 7.805, 0.847], [1.412, 9.184, 5.562], [2.159, 10.678, 3.318], [7.913, 10.395, 8.318], [1.808, 2.92, 9.989], [1.182, 8.231, 8.331], [10.435, 10.05, 9.984], [3.417, 6.94, 7.073], [2.613, 1.673, 1.575], [5.012, 2.32, 1.017], [6.166, 0.26, 10.311], [9.789, 8.869, 6.424], [5.941, 10.268, 3.672], [7.622, 7.495, 5.057], [8.4, 7.987, 10.129], [6.519, 7.718, 2.767], [1.958, 2.058, 6.373], [0.162, 0.657, 1.758], [4.144, 1.195, 4.484], [4.23, 3.68, 3.259], [10.503, 0.669, 5.266], [7.12, 4.674, 3.704], [2.133, 4.541, 7.872], [4.723, 5.047, 8.828], [8.37, 9.195, 1.781], [5.737, 8.701, 6.625], [2.19, 9.5, 10.81], [9.23, 5.81, 6.818], [8.603, 6.253, 1.715], [6.337, 6.19, 7.013], [7.803, 3.837, 1.126], [1.838, 0.332, 8.592], [10.429, 3.45, 5.812], [1.194, 2.262, 3.666], [6.136, 5.983, 0.202], [2.163, 8.092, 2.519], [9.351, 5.761, 4.239], [8.409, 5.511, 9.52], [10.299, 3.649, 8.708], [4.543, 10.483, 8.371], [1.794, 4.094, 1.837]], "Si": [[1.493, 1.079, 2.548], [7.184, 0.471, 3.682]], "Zr": [[1.042, 2.468, 8.167], [7.497, 5.418, 5.581], [5.673, 3.433, 7.92], [8.603, 7.645, 3.232], [10.159, 9.657, 1.202], [5.663, 8.302, 4.633], [6.921, 1.876, 0.543]]}}, "run_times": ["melt and quench on the learned potential PET-MAD-S 1.6 (with VASP's single points, to correct its pressure), 6 runs (97 to 102 atoms): 4,045 to 5,597 s each on 4 vCPUs (AMD EPYC).", "r²SCAN+rVV10 relaxation in VASP, 6 runs (97 to 102 atoms): 244 to 620 s each on 16 vCPUs (AMD EPYC, Intel Xeon).", "r²SCAN response to a field in VASP, 4 runs (97 to 102 atoms): 1,437 to 2,165 s each on 16 vCPUs (AMD EPYC, Intel Xeon).", "r²SCAN+rVV10 force constants in VASP, 4 runs (97 to 102 atoms): 767 to 1,115 s each on 16 vCPUs (AMD EPYC).", "r²SCAN+rVV10 elastic constants in VASP, 6 runs (97 to 102 atoms): 707 to 2,250 s each on 16 vCPUs (AMD EPYC, Intel Xeon).", "HSE06 levels in VASP, 4 runs (97 to 102 atoms): 121 to 238 s each on 16 vCPUs (AMD EPYC).", "r²SCAN optical spectrum in VASP, 4 runs (97 to 102 atoms): 516 to 1,656 s each on 16 vCPUs (AMD EPYC, Intel Xeon)."]}